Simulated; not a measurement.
{"formula": "Ba(H2S)(SH)2", "space_group": "Pmc2_1", "property": "spin–orbit splittings at the band edges", "method": {"name": "r²SCAN with spin–orbit coupling", "program": "dft", "known_error": "In our tests on 11 semiconductors with no atom heavier than tellurium, r²SCAN's split-off energies were typically 5% under the measured ones (in Carrier and Wei, arXiv:cond-mat/0403409), while its gaps are usually too narrow, and its spin splittings have had only one test against measurement (Sakano et al., arXiv:1205.3005)."}, "notes": ["The bands, and so the gap, were made self-consistent with spin–orbit coupling, with no atom moved.", "The remaining notes are on the crystal's structure and ground state.", "The gap in r²SCAN+rVV10 is typically 20 to 30% too narrow, by our tests."], "caution": "Some of these results are doubtful; see the notes after them.", "values": {"r²SCAN_gap_without_the_coupling_eV": 4.19, "r²SCAN_gap_with_the_coupling_eV": 4.17, "valence_top_at": "Γ", "conduction_bottom_at": "Γ", "valence_spin_splitting_meV": 0, "valence_spin_splitting_coefficient_α_eV_Å": 0.1, "conduction_spin_splitting_meV": 0, "conduction_spin_splitting_coefficient_α_eV_Å": "under 0.05"}, "structure": {"cell": {"a": 4.536, "b": 8.057, "c": 8.242}, "sites": [["Ba", "2a", 0, 0.1374, 0], ["H", "2b", 0.5, 0.197, 0.3488], ["H", "2b", 0.5, 0.471, 0.8446], ["H", "4c", 0.2173, 0.3704, 0.5777], ["S", "2a", 0, 0.2579, 0.6179], ["S", "2b", 0.5, 0.0475, 0.2757], ["S", "2b", 0.5, 0.4178, 0.9995]], "relaxed_in": "r²SCAN+rVV10", "starting_structure": "a calculated one from the Open Quantum Materials Database"}, "ground_state": {"method": "r²SCAN+rVV10", "program": "dft", "energy_above_hull_meV_per_atom": 0, "magnetic_order": "none"}, "notes_on_the_results": {"notes": ["Without the coupling, the valence edge at Γ has three levels within 188 meV. With it, the second pair of levels there lies 116 meV lower than the first, and the third 230 meV lower. The closest fit to one threefold level has a split-off energy of 107 meV. That doesn't count as a value, since without the coupling another level lies only 54 meV beyond them, and may be among those pairs.", "Without the coupling, the conduction edge isn't a threefold level that lies clear of the other bands, so it gets no split-off energy.", "Spins at the valence edge: the band's two branches lie within 1 meV of each other. Near Γ they part by 2αk, with a linear coefficient α of 0.10 eV Å along [1 0 0] and next to nothing across it. The spins keep mostly to one axis, along [0 1 0]. Their component along it makes up 96% of their squared length, with each direction of k weighted by its splitting squared. Rashba's pattern makes up 30% of the spins' squared length, with the same weights.", "Spins at the conduction edge: the band's two branches lie within 1 meV of each other. Near Γ they have no splitting that is linear in k, or one with a coefficient under 0.05 eV Å. The fit gives about 0.015, which is too small to be resolved here."]}, "run_times": {"this_property": ["r²SCAN single point, 2 runs (16 atoms): 8 s (45 k-points) and 11 s (128 k-points) on 4 vCPUs.", "r²SCAN single point with band energies (16 atoms, 45 k-points, bands at 67 k-points): 9 s on 16 vCPUs (AMD EPYC).", "r²SCAN single point with band energies (16 atoms, 45 k-points, bands at 4 k-points): 9 s on 4 vCPUs (Intel Xeon).", "r²SCAN+SOC single point with band energies (16 atoms, 45 k-points, with a search for the band edges over many further k-points): 28 s on 16 vCPUs (AMD EPYC).", "Together these used 12 vCPU-minutes."]}}